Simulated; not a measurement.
{"formula": "NbF5", "space_group": "C2/m", "property": "relaxed structure and ground state", "method": {"name": "vdW-DF-cx", "program": "VASP 6.6.1", "in_general": "The crystal is relaxed with density functional theory in VASP, a plane-wave PAW code, using vdW-DF-cx, a nonlocal van der Waals functional, with spin. DFT starts from a learned potential's guess (PET-MAD or PET-OMat) where that lies near the starting structure, and from the starting structure too where the guess goes far. A few collinear magnetic orders are tried wherever a moment survives, and the relaxation keeps the starting symmetry unless such an order lowers it. All this is at 0 K, for perfectly ordered crystals, without zero-point energy, spin–orbit coupling or a Hubbard U. VASP gives the energies, forces and stresses, and our own optimiser moves the atoms and the cell, with the stress corrected for the finite cutoff."}, "values": {"volume_Å3_per_atom": 15.53, "density_g_per_cm3": 3.35, "formation_energy_eV_per_atom": -3.149, "band_gap_eV": 4.97, "least_direct_gap_eV": 5.0, "magnetic_order": "none"}, "structure": {"cell": {"a": 9.775, "b": 14.641, "c": 5.231, "beta": 95.51}, "sites": [["Nb", "4g", 0, 0.2006, 0], ["Nb", "4i", 0.2572, 0, 0.7461], ["F", "4i", 0.1333, 0, 0.4541], ["F", "4i", 0.3327, 0, 0.089], ["F", "8j", 0.1056, 0.1827, 0.3123], ["F", "8j", 0.117, 0.2836, 0.8714], ["F", "8j", 0.1203, 0.0945, 0.8783], ["F", "8j", 0.1362, 0.4052, 0.3525]], "relaxed_in": "vdW-DF-cx", "starting_structure": "a calculated one from the Materials Project", "before_relaxation": {"space_group": "C2/m", "cell": {"a": 9.51, "b": 14.378, "c": 4.941, "beta": 98.57}, "sites": [["Nb", "4g", 0, 0.2051, 0], ["Nb", "4i", 0.2626, 0, 0.7419], ["F", "4i", 0.1276, 0, 0.4227], ["F", "4i", 0.3468, 0, 0.1153], ["F", "8j", 0.1129, 0.1861, 0.3434], ["F", "8j", 0.122, 0.2904, 0.873], ["F", "8j", 0.1235, 0.0963, 0.8799], ["F", "8j", 0.1273, 0.4021, 0.3538]]}}, "notes_on_the_results": {"notes": ["Relaxed NbF₅: space group C2/m, 24 atoms in the primitive cell, 15.53 Å³ per atom, 3.35 g/cm³", "Neighbours: Nb1 and Nb2 have 6 F at 1.84 to 2.09 Å [NbF₆ octahedron, uneven bonds, angles 83 to 98°]. F1, F2, F3, F4 and F6 have 1 Nb at 1.84 to 1.87 Å. F5 has 2 Nb at 2.08 and 2.09 Å (173° apart).", "The strongest bonds, judged by their lengths, form separate Nb₄F₂₀ groups, and the shortest contact between those is F–F at 2.69 Å.", "Formation energy: −3.149 eV per atom, from bcc Nb (space group Im-3m) and F₂ molecules.", "Magnetism: no moments survive from a start with parallel spins.", "Band gap (vdW-DF-cx): 4.97 eV, indirect, from Γ to the zone-boundary point k = (0, 1, 0). The least direct gap is 5.00 eV, at a point near k = (0.68, 0, −0.39). Here k is in the reciprocal axes of the conventional cell."]}, "run_times": {"this_calculation": ["VASP, vdW-DF-cx single point (24 atoms, 16 k-points, spin-polarised, light settings): 11 min on 32 vCPUs (AMD EPYC).", "The learned potential PET-OMat, finite-difference Hessian to precondition DFT's relaxation, 3 runs (24 atoms): 11 to 18 s each on 4 vCPUs (AMD EPYC), summing to 45 s.", "VASP, vdW-DF-cx relaxation, 3 runs (24 atoms): from 6.5 min (16 k-points, 5 steps) to 1.7 h (16 k-points, 8 steps) on 32 vCPUs (AMD EPYC), summing to 1.9 h.", "VASP, vdW-DF-cx single point with band energies (24 atoms, 30 k-points, bands at 114 k-points): 10 min on 32 vCPUs (AMD EPYC).", "Together these used 73 vCPU-hours."]}}